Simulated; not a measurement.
{"property": "adsorption energy", "adsorbate": "O2", "adsorbate_name": "oxygen", "adsorbate_formula": "O2", "surface": "Cu(100), with half a layer of Cl in fourfold hollows (c(2×2))", "series": ["Adsorption of oxidants on Cu(100), with half a layer of Cl in fourfold hollows (c(2×2)), changing the oxidant"], "definition": "The energy of the slab with one adsorbate, less those of the relaxed clean slab and the free adsorbate, so that a negative one means binding. It has no zero-point, thermal or spin–orbit term.", "method": "Plane-wave PAW DFT, with a dipole correction and Gaussian smearing of 0.2 eV, extrapolated to none. r²SCAN+rVV10 relaxed the slabs at a cutoff of 570 eV with a shifted 2×2 mesh, and their energies are single points with a shifted 4×4 mesh. rev-vdW-DF2 and vdW-DF2 each relaxed the lowest structure and its references again, with no search of its own (so a looser form may be lower in it) and with the slab scaled to its own lattice, at 510 eV (570 for vdW-DF2). The free adsorbate is in a box, at Γ with 0.01 eV of smearing. The DFT code's cutoffs are the middle of a smooth edge, and its single points have its search for lower electronic states. Its runs with the adsorbate are spin-polarised, with a free moment.", "slab": "The slab was cut from the bulk crystal, with 4 atomic layers. The lowest 2 are held at the bulk's places. Its cell has 64 Cu and 8 Cl, and one adsorbate on one side, which is 0.99 per nm².", "search": "The learned potential PET-MAD with D3 and another learned potential proposed poses from 208 starts and 24 further moves. DFT took a few steps in 11 trials, and went on to relax 4. The search was for the whole molecule, and didn't look for its reactions, whose products may lie much lower. Starts were put in contact, so a barrier may lie between the gas and a structure here.", "known_errors": "This sort of face wasn't checked against measurements. On others r²SCAN+rVV10 mostly bound small adsorbates too strongly, with mean errors of 23% for atoms, radicals and CO on bare metals, 31% for other molecules there and 41% on bare conducting compounds. Against the RPA on its own structures, on Cu, Ru, Mo and TiN, r²SCAN+rVV10 bound molecules more strongly by 0.42 eV on average (44%, in 38 cases), and atoms and radicals by 0.45 eV (12%, in 17). rev-vdW-DF2 did so by 21% and 13%. In 70 random cases, two searches that were at least as thorough as this one differed by over 0.05 eV in five (by up to 1.2 eV, or about 50%), and in a sixth only one of them found a minimum with the molecule whole. So a lower structure is missed in a few per cent or more. In 25 cases, 1.3 to 2 times the area moved the energy by 0.02 eV on average (1%), and 0.19 at most. On ten metallic faces two more held layers moved CO's and O's energies by 0.06 eV on average (2%), and by 0.13 at most.", "adsorption_energy_eV": {"r²SCAN+rVV10": -0.12, "rev-vdW-DF2": -0.1, "vdW-DF2": -0.13}, "agreement": "The 3 functionals agree on the sign. They span 0.03 eV, or 25% of r²SCAN+rVV10's value.", "in_r²SCAN+rVV10": {"geometry": {"about": "A bond here is a distance within 0.4 Å of the sum of two covalent radii, or 0.3 Å with H.", "binding": "No atom of it is within bonding distance of the surface, and it has no ordinary hydrogen bond.", "pair_that_comes_nearest_to_a_bond_ang": {"adsorbate O to surface Cl": 3.39}, "height_of_its_lowest_O_over_the_outermost_Cl_ang": 2.32, "its_most_changed_bonds_free_and_adsorbed_ang": {"O–O": [[1.205, 1.205]]}, "largest_move_in_the_slab_but_for_H_ang": {"Cl": 0.01}, "shortest_distance_to_its_periodic_images_ang": 9.35}, "parts_of_the_energy_eV": {"straining_the_slab": 0.0, "straining_the_adsorbate": 0.0, "joining_the_two_in_those_shapes": -0.12}, "rVV10's_term_within_the_whole_eV": -0.08, "bader_charges_e": {"net_on_the_adsorbate's_atoms": -0.01}, "dipole_of_the_free_adsorbate_debye": 0.0, "work_function_clean_and_covered_eV": [5.36, 5.35], "moments_muB": {"free_adsorbate": 2.0, "clean_slab": 0.0, "slab_with_the_adsorbate": 2.0, "of_which_on_the_adsorbate_by_hirshfeld": 1.99}, "vibrations": {"about": "Harmonic and unscaled. The slab is fixed. Modes against the surface are rough, and those under 100 cm⁻¹ aren't listed.", "free_per_cm": [1627], "adsorbed_per_cm": [1620], "change_of_zero_point_energy_on_adsorption_eV": 0.01}, "other_relaxed_structures": [{"binding": "2 of its O are each bonded to 2 Cu of the surface.", "closest_bonds": ["adsorbate O to surface Cu (which had 2 Cl among its neighbours), 1.92 Å", "adsorbate O to surface Cu (which had 2 Cl among its neighbours), 1.92 Å"], "moment_muB": 0.0, "energy_from_the_same_zero_eV": 0.58}], "structure": {"about": "In Å, from the slab's nearest atom, with z along the outward normal.", "cell_ang": [[10.07, 0.0, 0.0], [0.0, 10.07, 0.0], [0.0, 0.0, 24.0]], "adsorbate": ["O -0.05 -2.47 2.32", "O 0.70 -3.23 2.88"], "nearest_atoms_of_the_slab": ["Cl 0.00 0.00 0.00", "Cl -2.52 -2.52 0.00", "Cl 2.52 -2.52 0.00", "Cl 0.00 -5.05 0.00", "Cu -1.26 -1.26 -1.65", "Cu 1.26 -1.26 -1.65", "Cu -1.26 -3.78 -1.65", "Cu 1.26 -3.78 -1.65", "Cu 1.26 -6.30 -1.65", "Cl 2.52 -7.56 0.00"]}}, "as_the_other_functionals_relaxed_it": {"rev-vdW-DF2": {"lattice_longer_by_percent": 1.3, "distance_from_its_O_to_Cl_ang": 3.46}, "vdW-DF2": {"lattice_longer_by_percent": 5.4, "distance_from_its_O_to_Cl_ang": 3.41}}, "orbital_levels_from_the_vacuum_eV": {"about": "An empty level within 1.2 eV of the vacuum is left out.", "r²SCAN+rVV10": {"free_adsorbate": {"highest_filled": -7.38, "lowest_empty": -3.94}}}, "runs_below": "They are those on the slab with its adsorbate, and any that ran out of memory. The references' had like inputs, and are left out with their warnings. The first steps were stopped after six on purpose, which the DFT code can call a failure.", "run_times": ["relaxations with a learned potential, and not DFT (74 atoms): 33 s on one shared H100.", "search for poses with the learned potential PET-MAD-S 1.6.0 and D3 (74 atoms): 449 s on 16 vCPUs (Intel Xeon).", "r²SCAN+rVV10 first steps from several poses in the DFT code, 3 runs (74 atoms): 651 to 3,268 s each on 8 vCPUs (AMD EPYC, Intel Xeon).", "r²SCAN+rVV10 relaxation, 2 runs (74 atoms): 361 to 533 s each on 8 vCPUs (Intel Xeon).", "r²SCAN+rVV10 forces at displaced structures, for vibrations, in the DFT code (74 atoms): 1,858 s on 8 vCPUs (Intel Xeon).", "r²SCAN+rVV10 single point, 2 runs (74 atoms): 290 to 389 s each on 32 vCPUs (AMD EPYC).", "r²SCAN+rVV10 single point (74 atoms): 249 s on 16 vCPUs (Intel Xeon).", "rev-vdW-DF2 relaxation (74 atoms): 449 s on 8 vCPUs (Intel Xeon).", "rev-vdW-DF2 single point (74 atoms): 214 s on 32 vCPUs (AMD EPYC).", "vdW-DF2 relaxation (74 atoms): 897 s on 8 vCPUs (Intel Xeon).", "vdW-DF2 single point (74 atoms): 574 s on 32 vCPUs (AMD EPYC)."]}